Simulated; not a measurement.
{"formula": "YHI2", "space_group": "R3m", "property": "Bader charges", "method": {"name": "r²SCAN+rVV10, with Bader's analysis of the density", "program": "our DFT code", "known_error": "In our tests on over 100 crystals, our DFT code's and VASP's mean charges of an element differed by 0.01 e in the median, and by about 0.3 e at most, in perchlorates, where our DFT code's match a calculation with all the electrons."}, "notes": ["A Bader charge is not an oxidation state: in a salt it's usually smaller, and in an alloy it also counts how the atoms share the space.", "Our own script averages the atoms' charges, and gives any maximum of the density on a bond between two like atoms of a non-metal or metalloid to those atoms.", "The values leave out spin–orbit coupling.", "The remaining notes are on the crystal's structure and ground state.", "The gap of a halide in r²SCAN+rVV10 is typically 25 to 35% too narrow, by our tests.", "With spin–orbit coupling a gap in r²SCAN+rVV10 is usually too narrow, so it needn't be nearer the real one than the gap without."], "structure": {"cell": {"a": 3.984, "c": 23.173}, "sites": [["Y", "3a", 0, 0, 0], ["H", "3a", 0, 0, 0.3333], ["I", "3a", 0, 0, 0.5755], ["I", "3a", 0, 0, 0.7578]], "relaxed_in": "r²SCAN+rVV10", "starting_structure": "a calculated one from the Open Quantum Materials Database"}, "values": {"mean_charges_e": {"Y": 1.92, "H": -0.66, "I": -0.63}, "mean_basin_volumes_Å3": {"Y": 14.7, "H": 8.5, "I": 41.5}}, "ground_state": {"method": "r²SCAN+rVV10", "program": "our DFT code", "energy_above_hull_meV_per_atom": 0, "magnetic_order": "none"}, "notes_on_the_results": {"notes": ["The remaining notes are on the crystal's structure and ground state.", "The crystal's relaxation began in space group Cm with 4 atoms in the primitive cell, and ended within 0.03 Å of the higher symmetry of space group R3m."]}, "run_times": {"this_property": ["Our DFT code, r²SCAN+rVV10 single point with Bader charges (4 atoms, 405 k-points): 24 s on 4 vCPUs (Intel Xeon)."]}}